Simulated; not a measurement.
{"material": "La(001) on YOF(0001) (rhombohedral oxyfluoride structure)", "family": "metal films on oxides and halides", "design": {"metal": "La(001)", "substrate": "YOF(0001)"}, "interface": "La(001) on YOF(0001) (rhombohedral oxyfluoride structure)", "metal_structure": "fcc", "model": "A clean film on a clean face, at 0 K. It is strained to a common cell with at least six of its atoms to a layer, and never to a smaller one or a multiple of that, even where the two lattices match, so it usually meets the face at many different sites. The work of adhesion is the work to part them, or twice the metal's surface energy if that is less. The contact angle follows from it by the Young–Dupré equation.", "method": "r²SCAN+rVV10 with PAW at 450 eV, in the DFT code. The learned potential PET-MAD searched for the face's reconstruction and the film's placing, and DFT relaxed the lowest that it found, with the ceramic's lower half held and the film's outer layers rigid. There is no dipole correction. Each material's crystal and surface energy, and an insulator's band edges, were calculated once beforehand, and aren't among this design's timed runs.", "check_against_measurements": {"summary": "The work of adhesion was compared with published wetting, mostly read at second hand (Harding 1970, Ogino 1973, Li 1992, Gladkikh 2015, and others). Nearly all is of liquid drops, whose works were divided by 0.78, the median ratio of the liquids' measured tensions to the calculated surface energies. On 46 pairs, changes were 0.73 J/m² off, against 0.84 for predicting none, but changes of substrate alone were no better than predicting none, and Fe, Co and Ni on silica came out about 1 J/m² too low. So the least change is supported only for a change of metal. A single contact angle, fitted to all pairs, does better, at 0.60. Pairs that reacted in the laboratory were left out, though some are allowed here, such as Ti on MgO. The angle was not scored, and the height and the barrier are unchecked. Three pairs that were found later, on Y₂O₃ and BaTiO₃, were missed by 0.4 to 0.6 J/m², and leave those figures nearly as they are. Only 16 of the listed crystals were compared, so the rest are unchecked, as are films of Sb, Bi and compounds.", "properties": {"work of adhesion": {"bar": "missed, with an error in a change of 0.73 J/m² where at most 0.45 was allowed, and 73% of signs right where 80% were needed", "least_change_taken_as_resolved": "0.8 J/m²"}}, "failed": {"a work of adhesion's change between two substrates": "an error in a change of 0.68 J/m², against a bar of 0.45 and 0.60 for predicting no change"}}, "caution": "Some of these results are doubtful; see the notes after them.", "work_of_adhesion_J_per_m2": 0.64, "work_to_part_J_per_m2": 0.64, "work_to_part_before_sides_relax_J_per_m2": 0.86, "work_to_part_by_PET_MAD_J_per_m2": 0.72, "given_back_as_sides_relax_J_per_m2": {"film": 0.16, "ceramic": 0.06}, "contact_angle_degrees": 104, "metal_surface_energy_J_per_m2": 0.84, "ceramic_surface_energy_mean_of_both_faces_J_per_m2": 0.68, "first_layer_above_highest_ceramic_atom_angstrom": 2.39, "first_layer_to_nearest_ceramic_atom": {"La–F": {"least_angstrom": 2.52, "mean_angstrom": 2.57, "film_atoms": 11, "film_atoms_near_the_least": 11, "near_means_within_angstrom": 0.35}, "La–Y": {"least_angstrom": 3.62, "mean_angstrom": 4.02, "film_atoms": 11, "film_atoms_near_the_least": 3, "near_means_within_angstrom": 0.35}, "La–O": {"least_angstrom": 4.03, "mean_angstrom": 4.52, "film_atoms": 11, "film_atoms_near_the_least": 1, "near_means_within_angstrom": 0.35}}, "in_the_top_angstrom_of_a_cell_of_the_bare_face": "1 F", "area_angstrom2": 149.0, "film_principal_strains": [0.0236, -0.0329], "angle_as_laid_between_film_shortest_in_plane_bond_and_face_shortest_repeat_degrees": 13.9, "k_mesh": [3, 2, 1], "electron_barrier_with_HSE06_edges_eV": 1.46, "ceramic_HSE06_gap_on_its_mesh_eV": 6.66, "barrier_range_over_the_middle_atoms_eV": 0.2, "barrier_definition": "The bulk's HSE06 conduction edge, lined up on the electrostatic potential at the slab's middle atoms, less the slab's r²SCAN+rVV10 Fermi level. The range is the span of those atoms' line-ups. That span is between single sites of a thin, relaxed slab, and isn't the mean's error. In 173 test designs the innermost atoms alone moved the mean by at most about 0.25 eV.", "bulk_HSE06_and_r2SCAN_edges_seconds_on_16_CPUs": 13, "crystals": ["YOF is indexed in R-3m, with a = 3.786 Å, c = 18.834 Å, as DFT relaxed it. It started from the Crystallography Open Database's entry 2106385, which PET-MAD relaxed first."], "structure_relaxed_by_PET_MAD": {"cell_angstrom": [[-5.679, 9.836, 0.0], [-9.465, -9.836, 0.0], [0.0, 0.0, 33.048]], "elements": ["F", "F", "F", "F", "F", "F", "F", "F", "F", "F", "F", "F", "Y", "Y", "Y", "Y", "Y", "Y", "Y", "Y", "Y", "Y", "Y", "Y", "O", "O", "O", "O", "O", "O", "O", "O", "O", "O", "O", "O", "O", "O", "O", "O", "O", "O", "O", "O", "O", "O", "O", "O", "Y", "Y", "Y", "Y", "Y", "Y", "Y", "Y", "Y", "Y", "Y", "Y", "F", "F", "F", "F", "F", "F", "F", "F", "F", "F", "F", "F", "F", "F", "F", "F", "F", "F", "F", "F", "F", "F", "F", "F", "Y", "Y", "Y", "Y", "Y", "Y", "Y", "Y", "Y", "Y", "Y", "Y", "O", "O", "O", "O", "O", "O", "O", "O", "O", "O", "O", "O", "O", "O", "O", "O", "O", "O", "O", "O", "O", "O", "O", "O", "Y", "Y", "Y", "Y", "Y", "Y", "Y", "Y", "Y", "Y", "Y", "Y", "F", "F", "F", "F", "F", "F", "F", "F", "F", "F", "F", "F", "La", "La", "La", "La", "La", "La", "La", "La", "La", "La", "La", "La", "La", "La", "La", "La", "La", "La", "La", "La", "La", "La", "La", "La", "La", "La", "La", "La", "La", "La", "La", "La", "La", "La", "La", "La", "La", "La", "La", "La", "La", "La", "La", "La"], "positions_angstrom": [[-11.359, -0.001, 5.5], [-9.466, 3.278, 5.5], [-7.573, 6.556, 5.5], [-9.466, -3.28, 5.5], [-7.573, -0.001, 5.5], [-5.68, 3.278, 5.5], [-3.787, 6.556, 5.5], [-7.573, -6.559, 5.5], [-5.68, -3.28, 5.5], [-3.787, -0.001, 5.5], [-1.894, 3.278, 5.5], [-5.68, 9.835, 5.5], [-9.466, 1.092, 6.562], [-7.572, 4.37, 6.562], [-5.68, 7.649, 6.562], [-7.572, -2.187, 6.562], [-5.68, 1.092, 6.562], [-3.786, 4.37, 6.562], [-11.358, -2.187, 6.562], [-5.68, -5.466, 6.562], [-3.786, -2.187, 6.562], [-1.894, 1.092, 6.562], [-9.466, -5.466, 6.562], [-13.252, 1.092, 6.562], [-7.573, 2.185, 7.126], [-5.68, 5.464, 7.126], [-13.252, -1.094, 7.126], [-5.68, -1.094, 7.126], [-3.787, 2.185, 7.126], [-11.359, -4.373, 7.126], [-9.466, -1.094, 7.126], [-9.466, 5.464, 7.126], [-1.894, -1.094, 7.126], [-9.466, -7.652, 7.126], [-7.573, -4.373, 7.126], [-11.359, 2.185, 7.126], [-9.465, 1.092, 8.813], [-7.572, 4.371, 8.813], [-5.679, 7.65, 8.813], [-7.572, -2.187, 8.813], [-5.679, 1.092, 8.813], [-3.786, 4.371, 8.813], [-11.358, -2.187, 8.813], [-5.679, -5.465, 8.813], [-3.786, -2.187, 8.813], [-1.893, 1.092, 8.813], [-9.465, -5.465, 8.813], [-13.251, 1.092, 8.813], [-7.572, 2.185, 9.375], [-5.679, 5.464, 9.375], [-13.251, -1.094, 9.375], [-5.679, -1.094, 9.375], [-3.786, 2.185, 9.375], [-11.358, -4.372, 9.375], [-9.465, -1.094, 9.375], [-9.465, 5.464, 9.375], [-1.893, -1.094, 9.375], [-9.465, -7.651, 9.375], [-7.572, -4.372, 9.375], [-11.358, 2.185, 9.375], [-11.358, -0.0, 10.426], [-9.465, 3.279, 10.426], [-7.572, 6.558, 10.426], [-9.465, -3.279, 10.426], [-7.572, -0.0, 10.426], [-5.679, 3.279, 10.426], [-3.786, 6.558, 10.426], [-7.572, -6.558, 10.426], [-5.679, -3.279, 10.426], [-3.786, 0.0, 10.426], [-1.893, 3.279, 10.426], [0.0, 0.0, 10.426], [-7.558, 2.191, 11.857], [-5.689, 5.458, 11.863], [-13.253, -1.102, 11.851], [-5.67, -1.084, 11.858], [-3.789, 2.2, 11.867], [-11.364, -4.38, 11.854], [-9.454, -1.096, 11.85], [-9.46, 5.468, 11.85], [-1.901, -1.085, 11.855], [-9.48, -7.643, 11.848], [-7.57, -4.371, 11.847], [-11.348, 2.186, 11.847], [-11.346, -0.01, 12.79], [-9.464, 3.272, 12.813], [-7.581, 6.552, 12.819], [-9.462, -3.289, 12.815], [-7.556, 0.002, 12.82], [-5.689, 3.284, 12.841], [-3.789, 6.567, 12.815], [-7.576, -6.553, 12.797], [-5.672, -3.273, 12.807], [-3.781, 0.016, 12.834], [-1.897, 3.291, 12.832], [-5.692, 9.842, 12.802], [-9.446, 1.092, 13.42], [-7.594, 4.368, 13.465], [-5.696, 7.65, 13.425], [-7.568, -2.192, 13.43], [-5.667, 1.102, 13.462], [-3.799, 4.391, 13.462], [-11.348, -2.205, 13.422], [-5.674, -5.462, 13.417], [-3.783, -2.177, 13.443], [-1.893, 1.11, 13.455], [-9.462, -5.47, 13.444], [-13.253, 1.094, 13.382], [-11.341, -0.017, 15.091], [-9.505, 3.25, 15.196], [-7.579, 6.555, 15.183], [-9.451, -3.292, 15.177], [-7.555, -0.016, 15.163], [-5.704, 3.293, 15.201], [-3.794, 6.618, 15.18], [-7.555, -6.563, 15.147], [-5.668, -3.286, 15.149], [-3.768, 0.004, 15.202], [-1.897, 3.311, 15.192], [-5.67, 9.836, 15.147], [-9.474, 1.055, 15.63], [-7.599, 4.364, 15.695], [-5.699, 7.662, 15.63], [-7.56, -2.192, 15.638], [-5.676, 1.098, 15.694], [-3.798, 4.403, 15.664], [-11.341, -2.171, 15.64], [-5.684, -5.456, 15.617], [-3.785, -2.185, 15.658], [-1.882, 1.116, 15.682], [-9.455, -5.471, 15.679], [-13.244, 1.089, 15.572], [-7.658, 2.129, 16.863], [-5.651, 5.53, 16.884], [-13.076, -0.838, 17.002], [-5.639, -1.158, 16.872], [-3.81, 2.246, 16.866], [-11.441, -4.275, 16.906], [-9.438, -1.101, 16.879], [-9.512, 5.442, 16.899], [-1.775, -1.084, 16.915], [-9.459, -7.642, 16.861], [-7.492, -4.448, 16.876], [-11.492, 1.87, 17.013], [-13.1, 4.945, 19.383], [-6.15, 12.329, 19.401], [-7.142, 9.115, 19.406], [-11.052, 8.731, 19.385], [-14.628, 8.35, 19.469], [-16.98, 5.906, 19.424], [-9.795, 12.084, 19.394], [-13.537, 11.782, 19.358], [-12.081, 0.365, 19.053], [-11.536, 15.241, 19.404], [-9.222, 5.468, 19.45], [-10.79, 2.727, 21.786], [-14.03, 1.842, 21.951], [-4.188, 7.945, 21.862], [-8.139, 6.932, 22.009], [-11.903, 6.256, 21.989], [-15.443, 5.433, 22.046], [-8.189, 10.371, 22.035], [-11.937, 9.819, 22.092], [-15.751, 9.271, 22.097], [-9.19, 13.96, 21.992], [-12.836, 13.223, 22.019], [-12.935, 3.97, 24.932], [-7.084, 12.912, 24.932], [-6.395, 9.335, 24.932], [-10.009, 8.441, 24.932], [-13.623, 7.546, 24.932], [-17.237, 6.652, 24.932], [-10.698, 12.017, 24.932], [-14.312, 11.123, 24.932], [-12.246, 0.393, 24.932], [-11.386, 15.594, 24.932], [-9.321, 4.864, 24.932], [-10.784, 2.628, 27.548], [-14.398, 1.734, 27.548], [-4.244, 7.993, 27.548], [-7.858, 7.099, 27.548], [-11.472, 6.205, 27.548], [-15.086, 5.311, 27.548], [-8.546, 10.676, 27.548], [-12.16, 9.782, 27.548], [-15.774, 8.888, 27.548], [-9.235, 14.253, 27.548], [-12.849, 13.359, 27.548]]}, "structure_relaxed_by_DFT": {"cell_angstrom": [[-5.679, 9.836, 0.0], [-9.465, -9.836, 0.0], [0.0, 0.0, 33.048]], "elements": ["F", "F", "F", "F", "F", "F", "F", "F", "F", "F", "F", "F", "Y", "Y", "Y", "Y", "Y", "Y", "Y", "Y", "Y", "Y", "Y", "Y", "O", "O", "O", "O", "O", "O", "O", "O", "O", "O", "O", "O", "O", "O", "O", "O", "O", "O", "O", "O", "O", "O", "O", "O", "Y", "Y", "Y", "Y", "Y", "Y", "Y", "Y", "Y", "Y", "Y", "Y", "F", "F", "F", "F", "F", "F", "F", "F", "F", "F", "F", "F", "F", "F", "F", "F", "F", "F", "F", "F", "F", "F", "F", "F", "Y", "Y", "Y", "Y", "Y", "Y", "Y", "Y", "Y", "Y", "Y", "Y", "O", "O", "O", "O", "O", "O", "O", "O", "O", "O", "O", "O", "O", "O", "O", "O", "O", "O", "O", "O", "O", "O", "O", "O", "Y", "Y", "Y", "Y", "Y", "Y", "Y", "Y", "Y", "Y", "Y", "Y", "F", "F", "F", "F", "F", "F", "F", "F", "F", "F", "F", "F", "La", "La", "La", "La", "La", "La", "La", "La", "La", "La", "La", "La", "La", "La", "La", "La", "La", "La", "La", "La", "La", "La", "La", "La", "La", "La", "La", "La", "La", "La", "La", "La", "La", "La", "La", "La", "La", "La", "La", "La", "La", "La", "La", "La"], "positions_angstrom": [[-11.359, -0.001, 5.5], [-9.466, 3.278, 5.5], [-7.573, 6.556, 5.5], [-9.466, -3.28, 5.5], [-7.573, -0.001, 5.5], [-5.68, 3.278, 5.5], [-3.787, 6.556, 5.5], [-7.573, -6.559, 5.5], [-5.68, -3.28, 5.5], [-3.787, -0.001, 5.5], [-1.894, 3.278, 5.5], [-5.68, 9.835, 5.5], [-9.466, 1.092, 6.562], [-7.572, 4.37, 6.562], [-5.68, 7.649, 6.562], [-7.572, -2.187, 6.562], [-5.68, 1.092, 6.562], [-3.786, 4.37, 6.562], [-11.358, -2.187, 6.562], [-5.68, -5.466, 6.562], [-3.786, -2.187, 6.562], [-1.894, 1.092, 6.562], [-9.466, -5.466, 6.562], [-13.252, 1.092, 6.562], [-7.573, 2.185, 7.126], [-5.68, 5.464, 7.126], [-13.252, -1.094, 7.126], [-5.68, -1.094, 7.126], [-3.787, 2.185, 7.126], [-11.359, -4.373, 7.126], [-9.466, -1.094, 7.126], [-9.466, 5.464, 7.126], [-1.894, -1.094, 7.126], [-9.466, -7.652, 7.126], [-7.573, -4.373, 7.126], [-11.359, 2.185, 7.126], [-9.465, 1.092, 8.813], [-7.572, 4.371, 8.813], [-5.679, 7.65, 8.813], [-7.572, -2.187, 8.813], [-5.679, 1.092, 8.813], [-3.786, 4.371, 8.813], [-11.358, -2.187, 8.813], [-5.679, -5.465, 8.813], [-3.786, -2.187, 8.813], [-1.893, 1.092, 8.813], [-9.465, -5.465, 8.813], [-13.251, 1.092, 8.813], [-7.572, 2.185, 9.375], [-5.679, 5.464, 9.375], [-13.251, -1.094, 9.375], [-5.679, -1.094, 9.375], [-3.786, 2.185, 9.375], [-11.358, -4.372, 9.375], [-9.465, -1.094, 9.375], [-9.465, 5.464, 9.375], [-1.893, -1.094, 9.375], [-9.465, -7.651, 9.375], [-7.572, -4.372, 9.375], [-11.358, 2.185, 9.375], [-11.358, 0.0, 10.426], [-9.465, 3.279, 10.426], [-7.572, 6.558, 10.426], [-9.465, -3.279, 10.426], [-7.572, 0.0, 10.426], [-5.679, 3.279, 10.426], [-3.786, 6.558, 10.426], [-7.572, -6.558, 10.426], [-5.679, -3.279, 10.426], [-3.786, 0.0, 10.426], [-1.893, 3.279, 10.426], [0.0, 0.0, 10.426], [-7.558, 2.187, 11.794], [-5.681, 5.455, 11.801], [-13.25, -1.107, 11.787], [-5.664, -1.092, 11.798], [-3.792, 2.196, 11.802], [-11.364, -4.383, 11.79], [-9.45, -1.098, 11.786], [-9.456, 5.466, 11.789], [-1.898, -1.092, 11.792], [-9.479, -7.639, 11.783], [-7.564, -4.374, 11.784], [-11.344, 2.187, 11.783], [-11.34, -0.015, 12.788], [-9.456, 3.27, 12.834], [-7.569, 6.541, 12.844], [-9.444, -3.288, 12.838], [-7.551, -0.014, 12.842], [-5.686, 3.278, 12.86], [-3.782, 6.558, 12.832], [-7.572, -6.541, 12.807], [-5.662, -3.277, 12.835], [-3.778, 0.007, 12.852], [-1.894, 3.289, 12.849], [-5.705, 9.837, 12.809], [-9.442, 1.086, 13.378], [-7.588, 4.363, 13.418], [-5.686, 7.649, 13.389], [-7.554, -2.2, 13.395], [-5.671, 1.093, 13.418], [-3.792, 4.38, 13.423], [-11.336, -2.209, 13.373], [-5.666, -5.465, 13.381], [-3.769, -2.19, 13.41], [-1.897, 1.11, 13.397], [-9.46, -5.461, 13.397], [-13.258, 1.096, 13.322], [-11.352, -0.016, 15.0], [-9.501, 3.247, 15.12], [-7.549, 6.544, 15.121], [-9.434, -3.282, 15.124], [-7.564, -0.036, 15.106], [-5.703, 3.292, 15.129], [-3.782, 6.612, 15.093], [-7.55, -6.555, 15.064], [-5.656, -3.304, 15.095], [-3.758, -0.012, 15.117], [-1.88, 3.304, 15.124], [-5.684, 9.838, 15.064], [-9.482, 1.059, 15.629], [-7.578, 4.358, 15.718], [-5.664, 7.669, 15.642], [-7.537, -2.204, 15.693], [-5.683, 1.081, 15.694], [-3.788, 4.392, 15.679], [-11.34, -2.167, 15.631], [-5.669, -5.474, 15.633], [-3.752, -2.2, 15.67], [-1.895, 1.108, 15.696], [-9.454, -5.457, 15.691], [-13.265, 1.101, 15.526], [-7.661, 2.137, 16.691], [-5.62, 5.541, 16.753], [-13.124, -0.9, 16.762], [-5.603, -1.152, 16.688], [-3.816, 2.231, 16.66], [-11.441, -4.286, 16.718], [-9.493, -1.061, 16.72], [-9.498, 5.433, 16.75], [-1.782, -1.095, 16.749], [-9.401, -7.65, 16.699], [-7.479, -4.477, 16.746], [-11.493, 1.867, 16.824], [-13.217, 5.172, 19.265], [-6.117, 12.327, 19.21], [-7.236, 9.118, 19.28], [-11.07, 8.814, 19.197], [-14.739, 8.447, 19.26], [-17.03, 5.823, 19.25], [-9.77, 11.916, 19.179], [-13.389, 11.804, 19.205], [-12.23, 0.35, 18.913], [-11.469, 15.296, 19.314], [-9.279, 5.276, 19.34], [-10.869, 2.61, 21.502], [-14.303, 1.792, 22.05], [-4.194, 8.058, 21.651], [-7.919, 7.044, 22.147], [-11.488, 6.222, 22.16], [-15.206, 5.37, 22.222], [-8.532, 10.652, 22.172], [-12.17, 9.761, 22.154], [-15.844, 9.026, 22.101], [-9.252, 14.295, 22.177], [-12.886, 13.399, 22.163], [-12.965, 4.001, 24.59], [-7.114, 12.943, 24.59], [-6.425, 9.366, 24.59], [-10.039, 8.472, 24.59], [-13.653, 7.577, 24.59], [-17.267, 6.683, 24.59], [-10.728, 12.048, 24.59], [-14.342, 11.154, 24.59], [-12.276, 0.424, 24.59], [-11.416, 15.625, 24.59], [-9.351, 4.895, 24.59], [-10.814, 2.659, 27.205], [-14.428, 1.765, 27.205], [-4.274, 8.024, 27.205], [-7.888, 7.13, 27.205], [-11.502, 6.236, 27.205], [-15.116, 5.342, 27.205], [-8.576, 10.707, 27.205], [-12.19, 9.813, 27.205], [-15.804, 8.919, 27.205], [-9.265, 14.284, 27.205], [-12.879, 13.39, 27.205]]}, "notes_on_the_results": {"warnings": ["The first layer's atoms have moved sideways against one another by 0.9 Å in rms, so that layer has turned or rearranged under the rest of the film, and the results are for that structure. In PET-MAD this placing takes 0.72 J/m² to part, against a median of 0.70 for all 16."]}, "run_times": ["search of a film's placings with PET-MAD (188 atoms): 181 s on 16 vCPUs (Intel Xeon).", "r²SCAN+rVV10 relaxation of a slab, 5 runs (44 to 188 atoms): 69 to 4,307 s each on 16 vCPUs (AMD EPYC, Intel Xeon).", "r²SCAN+rVV10 levels of a slab (188 atoms): 179 s on 16 vCPUs (AMD EPYC)."]}